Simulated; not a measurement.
{"formula": "SrPd2", "space_group": "Fd-3m", "property": "relaxed structure and formation energy", "method": {"name": "r²SCAN", "program": "dft", "known_error": "On alloys and other crystals with few anions or none in our tests, it missed measured formation enthalpies by 0.05 eV per atom and volumes by 1.5% on average."}, "notes": ["A learned potential took the relaxation's first steps, and DFT finished it. No distortion of lower symmetry was looked for, except any that an order of spins or orbitals brings, so the crystal may be unstable against one.", "The hull is built from a list of measured and predicted phases of these elements, in the same method. Most of those were relaxed by a learned potential and then loosely by DFT, which in a few left the potential's cell as it was.", "In our tests the cohesive energies of 22 transition metals missed by 0.4 eV per atom on average, and a compound carries its elements' errors in proportion.", "The states at the Fermi level are averaged over about 0.1 eV.", "Our list of phases has no other structure of this formula, so none was compared."], "values": {"formation_energy_eV_per_atom": -0.661, "energy_above_hull_meV_per_atom": 0, "cohesive_energy_eV_per_atom": 3.99, "band_gap_eV": 0.0, "states_at_fermi_level_per_eV_per_atom": 0.32, "unenhanced_sommerfeld_coefficient_mJ_per_K2_per_mol_of_atoms": 0.76, "density_g_per_cm3": 8.23, "volume_Å3_per_atom": 20.21, "magnetic_order": "none", "dimensions_of_bonding": 3, "is_polar": false, "nearest_neighbours_Å": {"Pd–Pd": 2.78, "Sr–Pd": 3.26}, "neighbours": {"Sr": "12 Pd at 3.26 Å and 4 Sr at 3.40 Å", "Pd": "6 Pd at 2.78 Å and 6 Sr at 3.26 Å [icosahedron]"}, "lowest_mixture_of_other_formulas": [{"formula": "Sr2Pd3", "space_group": "Cmce", "share_of_atoms": 0.556, "formation_energy_eV_per_atom": -0.644, "structure_is_from": "OQMD"}, {"formula": "SrPd3", "space_group": "R-3m", "share_of_atoms": 0.444, "formation_energy_eV_per_atom": -0.54, "structure_is_from": "Alexandria"}], "energy_above_that_mixture_meV_per_atom": -63}, "measured": ["Measured at an unlisted temperature: a = 7.826 Å (Wood and Compton, Acta Crystallographica 11, 429, 1958; COD 2310982). The relaxed volume is 1.2% larger.", "Measured: density 8.474 g/cm³ (Cu2Mg type (C15)).", "Measured: volume 19.77 Å³/atom (diffraction).", "Measured: volume 19.97 Å³/atom (diffraction)."], "structure": {"origin_choice": 2, "cell": {"a": 7.857}, "sites": [["Sr", "8a", 0.125, 0.125, 0.125], ["Pd", "16d", 0.5, 0.5, 0.5]], "relaxed_in": "r²SCAN", "before_relaxation": {"source": "a measured one from the Crystallography Open Database", "space_group": "Fd-3m", "origin_choice": 2, "cell": {"a": 7.826}, "sites": [["Sr", "8a", 0.125, 0.125, 0.125], ["Pd", "16d", 0.5, 0.5, 0.5]]}}, "notes_on_the_results": {"notes": ["The formation energy is relative to fcc Sr (ferromagnetic in r²SCAN, unlike the real metal; the moments lower it by about 8 meV per atom) and fcc Pd (ferromagnetic in r²SCAN, unlike the real metal; the moments lower it by about 10 meV per atom).", "The relaxed crystal is itself among the listed phases, one from the Materials Project, and the Materials Project or the COD lists a sample in its space group.", "No lower state came from starting with parallel spins."]}, "run_times": {"relaxation_and_ground_state": ["r²SCAN single point, 5 runs (6 atoms): from 2 s (7×7×7 k-mesh, light settings) to 16 s (4×4×4 k-mesh, spin-polarised) on 4 vCPUs (AMD EPYC), summing to 31 s.", "r²SCAN relaxation (6 atoms, 7×7×7 k-mesh, 2 steps): 5 s on 4 vCPUs (AMD EPYC).", "r²SCAN single point with band energies (6 atoms, 7×7×7 k-mesh, bands at 72 k-points): 5 s on 4 vCPUs (AMD EPYC).", "Together these used 2.7 vCPU-minutes."]}}